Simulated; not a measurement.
{"formula": "KIO3", "space_group": "R3m", "property": "band gap under pressure", "method": {"name": "r²SCAN, from cells of slightly less and more volume with the shape and atoms relaxed, at 0 K", "program": "dft", "known_error": "In our tests of r²SCAN on nine mostly stiff crystals without moments, the gap's dE/d ln V was on average 1.0 eV from the measured one and its dE/dP 7 meV per GPa, though a soft crystal's error per GPa can be many times that."}, "notes": ["The slopes leave out spin–orbit coupling, which can change them.", "The remaining notes are on the crystal's structure and ground state.", "The gap in r²SCAN is typically 20 to 30% too narrow, by our tests.", "With spin–orbit coupling a gap in r²SCAN is usually too narrow, so it needn't be nearer the real one than the gap without."], "structure": {"cell": {"a": 6.24, "c": 7.95}, "sites": [["K", "3a", 0, 0, 0], ["I", "3a", 0, 0, 0.5043], ["O", "9b", 0.1484, 0.8516, 0.3963]], "relaxed_in": "r²SCAN", "starting_structure": "a calculated one from the Materials Project"}, "values": {"gap_slope_with_pressure_meV_per_GPa": -145, "gap_slope_with_log_volume_eV": 3.58, "least_direct_gap_slope_with_log_volume_eV": 3.58, "hydrostatic_bulk_modulus_GPa": 24.7}, "ground_state": {"method": "r²SCAN", "program": "dft", "energy_above_hull_meV_per_atom": 8, "band_gap_eV": 2.93, "band_gap_with_spin_orbit_eV": 2.7, "magnetic_order": "none"}, "notes_on_the_results": {"notes": ["With 2% less and more volume (steps of 0.02 in ln V), and the shape and atoms relaxed, the pressure changes by +0.53 and −0.45 GPa, which is a bulk modulus of 24.7 GPa. Each 1% of volume changes a by 0.17% and c by 0.66%.", "The r²SCAN gap changes by −71 meV when squeezed and by +73 meV when stretched, so dE/d ln V is 3.58 eV and dE/dP is −145.4 meV per GPa.", "The gap stays direct, so the least direct gap has nearly the same slope.", "The remaining notes are on the crystal's structure and ground state.", "The crystal lies 8 meV per atom above another structure of this formula, one from the Materials Project in space group P1."]}, "run_times": {"this_property": ["r²SCAN relaxation in a fixed cell, 7 runs (5 atoms, 500 k-points): from 8 s (1 step) to 15 s (4 steps) on 4 vCPUs (AMD EPYC), summing to 85 s.", "r²SCAN single point with band energies, 3 runs (5 atoms, 108 k-points): from 6 s (bands at 36 k-points) to 6 s (bands at 44 k-points) on 4 vCPUs (AMD EPYC), summing to 18 s.", "Together these used 6.9 vCPU-minutes."]}}